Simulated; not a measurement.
{"material": "ZrO2 with S on 1.56% of the anion sites, stress-free", "series": ["Fluorite oxides with 1 S on anion sites, in a cell of 32 formula units, stress-free: the host changes", "ZrO2 with n S on anion sites, in a cell of 32 formula units, stress-free: the number n changes"], "method": "Plane-wave PAW DFT in our DFT code, with static nuclei, in a neutral periodic cell of 32 formula units, Zr32O63S. Structures were searched with the learned potential PET-MAD, which also proposed the steps, and relaxed on r²SCAN+rVV10's forces at the k-point (¼, ¼, ¼). Values in r²SCAN, PBEsol and LDA are each relaxed again in that functional, on its own lattice, and HSE06's are single points on the r²SCAN+rVV10 structures. Energies, gaps and charges are taken on four k-points that include Γ, after a search for lower electronic states, which also tries spin in the main method, and in the others if the gap is narrow. A gap is between the last filled and the first empty level there, a defect's included. The smooth cutoff is centred at 570 eV, or 510 eV in HSE06. The cell's edges are free and its angles held, but for the monoclinic phase's own. The polar phase's long axis is a, its polar and spacer layers alternate along b, and its polar axis is c. Space groups are those of the pure oxides. Each phase was tested for a plateau by relaxing its atoms further, towards 0.001 eV/Å, and then its cell if they moved, and any fall of over 0.5 meV per formula unit was kept. Coordinations are Hoppe's effective ones, with their weighted bond lengths. PET-MAD tried each compensating vacancy or guest anion on each site in turn, separately in each stress-free phase. The search for the tetragonal phase leans against forms in which Hf and Zr lose their eighth bond, and of two searches for a sevenfold phase, one that keeps it whole is preferred to one that half collapses. Two cells' levels are lined up by the mean electrostatic potential at their O atoms. There is no vibrational, surface or interface energy.", "known_errors": ["The checks against measurements give mean differences, for r²SCAN+rVV10 unless another method is named. Our marks were set beforehand. A value's is in brackets, and changes between compositions or stresses have to be within 50% of their size, with 80% going the right way.", "The polar phase's lattice constants, against measured ones of HfO2 with Ce, Y or Zr and of ZrO2: 0.6% off on 16 values (mark 1%). This met our marks.", "The HSE06 gap, against a film of Hf0.5Zr0.5O2: 6% too high on 1 value (mark 10%). This met our marks.", "The tetragonal phase's energy over the monoclinic's at 0 K, against the heats of that change in hot HfO2 and ZrO2: 28% too high on 2 values (mark 30%); the change is 98% off. This missed our marks.", "Whether the dopants with which one lab found a high remanent polarisation (Y, La, Sr, Ba, Nd, Sm and Er) favour polar over monoclinic HfO2, at 6.25%, more than those with a low one (Al, Ga, In, Mg, Co and Ni): 42 of 42 pairs go the right way. This met our marks. The order within either group wasn't tested.", "Which way HfO2's phases move with more Y, Sr, Ba, Mg or Ce, against experiment: 5 of 6 go the right way. This met our marks. The wrong one is Mg's.", "Other dopants weren't checked, nor the effects of vacancies or strain.", "VASP's r²SCAN+rVV10 differs by 6% on 23 energies (of 36 meV per formula unit on average).", "In undoped crystals, on 33 energies (of 47 meV per formula unit on average), the differences from the RPA are 6% for r²SCAN+rVV10, 33% for r²SCAN, 13% for PBEsol, 35% for LDA and 50% for HSE06.", "A doped cell's stress-free phases are searched twice, the second time harder. So a lower form may remain.", "Another quasi-random arrangement of the dopants changed 84 energies between phases by 24% on average, and 28 meV per formula unit at most."], "energy_over_the_polar_phase_meV_per_formula_unit": {"monoclinic (P2₁/c)": {"r²SCAN+rVV10": -38.0, "r²SCAN": -51.2, "PBEsol": -53.6, "LDA": -42.8, "HSE06": -60.8, "methods_agree_on_the_sign": "yes"}, "antipolar orthorhombic (Pbca)": {"r²SCAN+rVV10": -16.0, "r²SCAN": -12.5, "PBEsol": -13.4, "LDA": -15.3, "HSE06": -10.4, "methods_agree_on_the_sign": "yes"}, "tetragonal (P4₂/nmc)": {"r²SCAN+rVV10": 41.5, "r²SCAN": 39.3, "PBEsol": 39.1, "LDA": 33.0, "HSE06": 39.1, "methods_agree_on_the_sign": "yes"}}, "lowest_of_these": {"r²SCAN+rVV10": "monoclinic", "r²SCAN": "monoclinic", "PBEsol": "monoclinic", "LDA": "monoclinic", "HSE06": "monoclinic"}, "changes": {"from": "ZrO2, stress-free", "the monoclinic (P2₁/c) phase's energy over the polar phase's, in meV per formula unit": {"r²SCAN+rVV10": -3.8, "r²SCAN": -0.8, "PBEsol": -0.9, "LDA": -3.3, "HSE06": 1.9, "methods_agree_on_the_sign": "too close to tell"}, "the antipolar orthorhombic (Pbca) phase's energy over the polar phase's, in meV per formula unit": {"r²SCAN+rVV10": -2.2, "r²SCAN": -2.5, "PBEsol": -2.2, "LDA": -2.1, "HSE06": -3.0, "methods_agree_on_the_sign": "yes"}, "the tetragonal (P4₂/nmc) phase's energy over the polar phase's, in meV per formula unit": {"r²SCAN+rVV10": 14.7, "r²SCAN": 8.9, "PBEsol": 13.1, "LDA": 22.9, "HSE06": 7.4, "methods_agree_on_the_sign": "yes"}, "the polar phase's gap, in eV": {"r²SCAN+rVV10": -0.83, "r²SCAN": -0.83, "PBEsol": -0.78, "LDA": -0.84, "HSE06": -1.03, "methods_agree_on_the_sign": "yes"}, "the polar phase's last filled and first empty levels, in eV": {"HSE06": [0.92, -0.11]}}, "phases": {"polar orthorhombic (Pca2₁)": {"search": "PET-MAD relaxed 91 starts, of which 91 kept this phase, and r²SCAN+rVV10 refined 2.", "r²SCAN+rVV10": {"a_b_c_A": [5.288, 5.079, 5.09], "volume_per_cation_site_A3": 34.18, "by_element": {"Zr": {"coordination": 6.7, "bond_A": 2.151, "bader_charge_e": 2.68}, "O": {"coordination": 3.4, "bond_A": 2.148, "bader_charge_e": -1.34}, "S": {"coordination": 3.3, "bond_A": 2.453, "bader_charge_e": -1.12}}, "mean_anion_shifts_from_fluorite_A": {"tetragonal_along_a": 0.364, "polar_along_c": 0.305, "antipolar_along_c": 0.3}, "rms_shift_from_the_pure_phase_A": 0.09}, "r²SCAN": {"a_b_c_A": [5.303, 5.09, 5.106]}, "PBEsol": {"a_b_c_A": [5.273, 5.068, 5.077]}, "LDA": {"a_b_c_A": [5.231, 5.034, 5.035]}, "gap_eV": {"r²SCAN+rVV10": 3.57, "r²SCAN": 3.57, "PBEsol": 3.09, "LDA": 3.06, "HSE06": 4.49}, "lowest_sites_found": [{"what": "S", "bonded_sites": ["Zr", "Zr", "Zr"]}]}, "monoclinic (P2₁/c)": {"search": "PET-MAD relaxed 91 starts, of which 91 kept this phase, and r²SCAN+rVV10 refined 4.", "r²SCAN+rVV10": {"a_b_c_A": [5.254, 5.131, 5.267], "angles_deg": [90.0, 90.0, 98.9], "volume_per_cation_site_A3": 35.07, "by_element": {"Zr": {"coordination": 6.7, "bond_A": 2.148, "bader_charge_e": 2.67}, "O": {"coordination": 3.4, "bond_A": 2.146, "bader_charge_e": -1.34}, "S": {"coordination": 3.4, "bond_A": 2.486, "bader_charge_e": -1.14}}}, "r²SCAN": {"a_b_c_A": [5.294, 5.156, 5.266], "angles_deg": [90.0, 90.0, 99.1]}, "PBEsol": {"a_b_c_A": [5.262, 5.129, 5.248], "angles_deg": [90.0, 90.0, 99.3]}, "LDA": {"a_b_c_A": [5.207, 5.087, 5.217], "angles_deg": [90.0, 90.0, 99.2]}, "gap_eV": {"r²SCAN+rVV10": 3.44, "r²SCAN": 3.42, "PBEsol": 2.89, "LDA": 2.86, "HSE06": 4.34}, "last_filled_and_first_empty_levels'_shifts_from_the_polar_phase_eV": {"HSE06": [0.0, -0.15]}, "lowest_sites_found": [{"what": "S", "bonded_sites": ["Zr", "Zr", "Zr"]}]}, "antipolar orthorhombic (Pbca)": {"search": "PET-MAD relaxed 91 starts, of which 91 kept this phase, and r²SCAN+rVV10 refined 2.", "r²SCAN+rVV10": {"a_b_c_A": [5.279, 5.051, 5.093], "volume_per_cation_site_A3": 33.95, "by_element": {"Zr": {"coordination": 6.8, "bond_A": 2.154, "bader_charge_e": 2.68}, "O": {"coordination": 3.4, "bond_A": 2.15, "bader_charge_e": -1.34}, "S": {"coordination": 3.3, "bond_A": 2.458, "bader_charge_e": -1.13}}}, "r²SCAN": {"a_b_c_A": [5.289, 5.064, 5.108]}, "PBEsol": {"a_b_c_A": [5.267, 5.039, 5.08]}, "LDA": {"a_b_c_A": [5.23, 5.004, 5.038]}, "gap_eV": {"r²SCAN+rVV10": 3.49, "r²SCAN": 3.49, "PBEsol": 3.0, "LDA": 2.96, "HSE06": 4.4}, "last_filled_and_first_empty_levels'_shifts_from_the_polar_phase_eV": {"HSE06": [-0.05, -0.14]}, "lowest_sites_found": [{"what": "S", "bonded_sites": ["Zr", "Zr", "Zr"]}]}, "tetragonal (P4₂/nmc)": {"search": "PET-MAD relaxed 91 starts, of which 91 kept this phase, and r²SCAN+rVV10 refined 14.", "r²SCAN+rVV10": {"a_b_c_A": [5.245, 5.109, 5.114], "volume_per_cation_site_A3": 34.26, "by_element": {"Zr": {"coordination": 6.4, "bond_A": 2.147, "bader_charge_e": 2.69}, "O": {"coordination": 3.2, "bond_A": 2.146, "bader_charge_e": -1.35}, "S": {"coordination": 3.8, "bond_A": 2.484, "bader_charge_e": -1.14}}, "rms_shift_from_the_pure_phase_A": 0.18, "share_of_Hf_and_Zr_with_eight_bonds_of_those_that_vacancies_allow": 0.81}, "r²SCAN": {"a_b_c_A": [5.277, 5.125, 5.128]}, "PBEsol": {"a_b_c_A": [5.225, 5.101, 5.105]}, "LDA": {"a_b_c_A": [5.154, 5.058, 5.064]}, "gap_eV": {"r²SCAN+rVV10": 3.78, "r²SCAN": 3.84, "PBEsol": 3.31, "LDA": 3.14, "HSE06": 4.72}, "last_filled_and_first_empty_levels'_shifts_from_the_polar_phase_eV": {"HSE06": [-0.04, 0.18]}, "lowest_sites_found": [{"what": "S", "bonded_sites": ["Zr", "Zr", "Zr", "Zr"]}]}, "non-polar orthorhombic (Pbcn)": {"search": "PET-MAD relaxed 91 starts, of which 91 kept this phase, and r²SCAN+rVV10 refined 2.", "not_found": "In r²SCAN+rVV10 it relaxed to a structure nearer to the polar phase. It ended 0.10 Å rms from the pure polar phase, with 0 atoms over 0.7 Å from its sites, and 7% of the way to the Pbcn phase. That end lies at +22.2 meV per formula unit from the polar phase."}}, "r²SCAN+rVV10_structure_of_the_polar_phase": {"cell_A": [[10.576, 0.0, 0.0], [0.0, 10.158, 0.0], [0.0, 0.0, 10.18]], "fractional_positions": {"Zr": "0.0170 0.0056 0.9985; 0.0162 0.0055 0.5022; 0.0020 0.2300 0.2535; 0.9844 0.2396 0.7468; 0.0120 0.5050 0.0027; 0.0153 0.5069 0.5032; 0.9847 0.7425 0.2522; 0.9852 0.7389 0.7522; 0.2391 0.0057 0.2520; 0.2348 0.0073 0.7506; 0.2661 0.2406 0.9998; 0.2681 0.2411 0.5011; 0.2336 0.5079 0.2510; 0.2338 0.5067 0.7521; 0.2630 0.7374 0.9992; 0.2652 0.7401 0.5020; 0.5137 0.0066 0.9993; 0.5168 0.0103 0.4968; 0.4857 0.2444 0.2477; 0.4843 0.2411 0.7482; 0.5136 0.5074 0.0014; 0.5137 0.5082 0.5042; 0.4784 0.7457 0.2490; 0.4852 0.7413 0.7519; 0.7364 0.0120 0.2475; 0.7327 0.0095 0.7431; 0.7630 0.2324 0.9853; 0.7690 0.2454 0.4917; 0.7234 0.5394 0.2589; 0.7335 0.5061 0.7507; 0.7650 0.7433 0.9984; 0.7653 0.7462 0.5069", "O": "0.1386 0.1382 0.1263; 0.1243 0.1390 0.3800; 0.1345 0.1426 0.6269; 0.1159 0.1436 0.8765; 0.0655 0.4054 0.1816; 0.1856 0.4087 0.4320; 0.0663 0.4101 0.6846; 0.1824 0.4090 0.9335; 0.1306 0.6420 0.1268; 0.1144 0.6410 0.3766; 0.1344 0.6424 0.6275; 0.1143 0.6406 0.8775; 0.0667 0.9092 0.1830; 0.1839 0.9065 0.4309; 0.0659 0.9083 0.6836; 0.1844 0.9075 0.9302; 0.3846 0.1059 0.1253; 0.3692 0.1078 0.3744; 0.3846 0.1052 0.6249; 0.3660 0.1050 0.8752; 0.3139 0.3376 0.1830; 0.4360 0.3390 0.4328; 0.3157 0.3390 0.6822; 0.4333 0.3378 0.9332; 0.3787 0.6061 0.1252; 0.3642 0.6069 0.3764; 0.3837 0.6069 0.6279; 0.3651 0.6041 0.8763; 0.3142 0.8392 0.1781; 0.4302 0.8437 0.4287; 0.3167 0.8395 0.6820; 0.4330 0.8366 0.9323; 0.6304 0.1392 0.1158; 0.6174 0.1446 0.3715; 0.6338 0.1471 0.6199; 0.6152 0.1399 0.8687; 0.5556 0.4231 0.1878; 0.6846 0.4229 0.4483; 0.5619 0.4125 0.6870; 0.6811 0.4059 0.9319; 0.6260 0.6552 0.1246; 0.6102 0.6543 0.3814; 0.6340 0.6449 0.6295; 0.6157 0.6416 0.8777; 0.5645 0.9127 0.1839; 0.6864 0.9136 0.4330; 0.5665 0.9090 0.6777; 0.6829 0.9094 0.9286; 0.8877 0.1020 0.1203; 0.8753 0.0967 0.3744; 0.8823 0.1055 0.6222; 0.8679 0.0996 0.8691; 0.9447 0.3317 0.4449; 0.8145 0.3368 0.6838; 0.9315 0.3369 0.9307; 0.8795 0.6065 0.1286; 0.8639 0.6099 0.3806; 0.8846 0.6050 0.6288; 0.8644 0.6042 0.8777; 0.8144 0.8393 0.1841; 0.9360 0.8367 0.4360; 0.8174 0.8392 0.6846; 0.9345 0.8367 0.9337", "S": "0.7944 0.3232 0.2131"}}, "notes_on_the_results": {"doubts": ["Of the Hf and Zr that could have eight bonds in the tetragonal cell, fewer keep them in r²SCAN (56%) than in r²SCAN+rVV10 (81%). So that cell has distorted there, and part of the difference between the functionals is one of structure."]}, "run_times": ["one phase's search with PET-MAD, and its r²SCAN+rVV10 relaxations in our DFT code, 10 runs (96 atoms): 207 to 2,373 s each on 8 vCPUs (AMD EPYC 9755, Intel Xeon).", "tighter r²SCAN+rVV10 relaxations of the phases in our DFT code, 4 runs (96 atoms): 54 to 81 s each on 8 vCPUs (AMD EPYC 9755).", "r²SCAN+rVV10 single points in our DFT code, with a search for lower electronic states and Bader charges (96 atoms): 1,790 s on 8 vCPUs (AMD EPYC 9755).", "the phases, bands and saddle relaxed again in r²SCAN, in our DFT code, with steps from PET-MAD (96 atoms): 2,289 s on 8 vCPUs (AMD EPYC 9755).", "tighter r²SCAN relaxations of the phases in our DFT code (96 atoms): 227 s on 8 vCPUs (AMD EPYC 9755).", "r²SCAN single points in our DFT code, with a search for lower electronic states (96 atoms): 815 s on 8 vCPUs (AMD EPYC 9755).", "the phases, bands and saddle relaxed again in PBEsol, in our DFT code, with steps from PET-MAD (96 atoms): 1,254 s on 8 vCPUs (AMD EPYC 9755).", "tighter PBEsol relaxations of the phases in our DFT code (96 atoms): 234 s on 8 vCPUs (AMD EPYC 9755).", "PBEsol single points in our DFT code, with a search for lower electronic states (96 atoms): 124 s on 8 vCPUs (AMD EPYC 9755).", "the phases, bands and saddle relaxed again in LDA, in our DFT code, with steps from PET-MAD (96 atoms): 1,463 s on 8 vCPUs (AMD EPYC 9755).", "tighter LDA relaxations of the phases in our DFT code (96 atoms): 111 s on 8 vCPUs (AMD EPYC 9755).", "LDA single points in our DFT code, with a search for lower electronic states (96 atoms): 166 s on 8 vCPUs (AMD EPYC 9755).", "HSE06 single points in our DFT code, with a search for lower electronic states, 2 runs (96 atoms): 50 to 54 s each on one H100."]}